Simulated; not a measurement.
{"title": "On amorphous HfO₂ with 6.7 F per nm², one Hf atom takes 2 CH₃ in exchange for the surface's halide", "sort": "ligand exchange", "process": "A model of a step in thermal atomic layer etching. Materials and reagents are varied systematically, so this pair needn't be a known or workable etch.", "surface": "amorphous HfO₂ with 6.7 F per nm². The reacting atom is one of the top Hf atoms, chosen for its bonds to F. As prepared it has 5 F and 1 O as neighbours, of which 1 F is terminal. But the starting surface here is a rebuilt form that a search found, 0.21 eV below the prepared one in r²SCAN+rVV10, in which the Hf atom has 5 F and 1 O as neighbours. An O and an F beside that atom have traded sites.", "notation": "Each energy is that of its equation's right side less the left, so it's negative where energy is released. What isn't in square brackets is a gas.", "series": [{"series": "On fluorides and fluorinated surfaces, a metal atom takes 2 CH₃ in exchange for the surface's halide", "what_changes": "the surface", "here": "amorphous HfO₂ with 6.7 F per nm²"}, {"series": "On surfaces of HfO₂ that end in a halide, a metal atom takes 2 CH₃ in exchange for the surface's halide", "what_changes": "the face or the site", "here": "amorphous HfO₂ with 6.7 F per nm²"}, {"series": "On amorphous HfO₂ with 6.7 F per nm², one Hf atom takes 2 of an anionic ligand in exchange for the surface's halide", "what_changes": "the ligand", "here": "CH₃"}, {"series": "On amorphous HfO₂ with 6.7 F per nm², one Hf atom takes one CH₃ after another", "what_changes": "their number", "here": 2}], "method": {"slab": "The slab was cut from a glass that the learned potential PET-MAD-S 1.6 quenched from the melt, and that r²SCAN+rVV10 relaxed to zero stress. Its lower part is held, and carries three split water molecules. That potential placed the water, and annealed the slab, and r²SCAN+rVV10 then chose among several forms. The top's F atoms took the places of the hydroxyls from four split water molecules. For this record DFT relaxed all but the 49 held atoms of the slab's 97 (Hf₂₈H₆O₅₅F₈), in a periodic cell of 11.05 by 10.82 Å at 92° (1.19 nm²) that is 32.5 Å high.", "dft": "Plane-wave PAW DFT in our DFT code, with a cutoff of 570 eV (around which the plane waves fade out), the Γ point alone, Gaussian smearing of 0.02 eV and a dipole correction. Each gas is one molecule in a box, at the same cutoff. Structures were converged on r²SCAN+rVV10's own forces, to 0.03 eV/Å unless a doubt says otherwise, by our optimiser, in which a learned potential only chooses the next point. Each energy is then a single point with a search for lower electronic states, magnetic ones included. The values in HSE06-D3(BJ), rev-vdW-DF2, RPBE and ωB97M-V are such single points on r²SCAN+rVV10's structures, and not those methods' own minima or saddles. RPBE has no dispersion term, so can put a state that dispersion binds, as it does a large adsorbed molecule, far too high.", "search": "Each changed surface was searched with the potential PET-MAD-S 1.6, learned from r²SCAN without spin, with D3(BJ) added, in 144 to 528 relaxations from random starts, short hot dynamics, ligands placed anew and hops of anions. Only forms in which every ligand is whole and bonded to the reacting atom, and no other metal atom has moved by over 1.6 Å, were counted. Those counts include a deeper search, from new starts and with more moves of anions, for the surface with 2 CH₃ on its Hf atom and 2 F fewer and the surface without its Hf atom and 4 F. The vacancy was also searched without the limit on moves, which gained 0.1 eV at most. More starts were then made from these states' forms and their relatives' (with other ligands, or more or fewer, on this slab or a like one), and most were first relaxed and ranked with a second learned potential. Such a start led DFT to the given form of [the starting surface], [the surface with 1 CH₃ on its Hf atom and 1 F fewer] and [the surface with 2 CH₃ on its Hf atom and 2 F fewer]. This record's counts and times leave out that ranking, and the starts that weren't kept. Molecules' shapes and spins were searched with the learned potential OrbMol-v2. DFT relaxed the lowest one or few of each, and its own lowest is given. A lower form may exist."}, "known_errors": ["This sort missed our check against the temperatures at which chlorosilanes and TiCl₄ begin to etch fluoride powders, which tests only an order. Over 17 cases, the energy of an atom's whole removal from one flat face in r²SCAN+rVV10 put 28 of 38 like pairs (74%) in the measured order, where the mark was 75% and chance gives 50%. Those cases rest on seven slabs, and no other ligand or sort of surface was tested.", "A search with twice the effort and another seed led DFT to a form of one of the changed surfaces over 0.1 eV lower in 11 of 46 repeated cases (by up to 1.33 eV). Those repeats were made without any deeper search. On halides, slabs with 1.5 to 2.1 times the atoms changed 12 cases' energies by 0.076 eV on average (2.1% of their mean size), and by at most 0.22. VASP, on the same structures and where it found the same total moments, changed 26 cases' energies by 0.035 eV on average (1.3% of their mean size), and by at most 0.18. A finer k-mesh changed 24 cases' energies by 0.007 eV on average (0.2% of their mean size), and by at most 0.08.", "With two or more ligands on the atom, one search alone can miss a far lower form. ", "Molecules and crystals passed our check of the changes between like cases, against measured or tabulated enthalpies, which include the vibrations that these energies lack. r²SCAN+rVV10's mean errors, with their shares of the enthalpies' mean size, were 0.17 eV (5%) for 19 sublimations of halides, 0.10 eV (9%) for 13 gaseous dimers and adducts, 0.31 eV (33%) for 9 gas reactions that each exchange two to four F for Cl (half of it from InF₃ alone) and 0.33 eV (35%) for 4 reactions that form gaseous acetylacetonates. In the first two groups its values mostly lie above the enthalpies. On r²SCAN+rVV10's structures the four shares were 4, 8, 50 and 52% in HSE06-D3(BJ); 11, 10, 39 and 46% in rev-vdW-DF2; 43, 42, 41 and 53% in RPBE; 4, 5, 35 and 24% in ωB97M-V.", "Energies are electronic ones, extrapolated to no smearing, with no zero-point, thermal or entropy terms and no spin–orbit coupling. They hold for this slab and coverage, and the slab's size wasn't varied for this case.", "These are differences between minima. No barrier was calculated, nor any decomposition of the ligands, and each gas is the one written molecule, though some would condense or form larger ones."], "doubts": ["This is one patch of 1.2 nm² of one glass, whose sites differ from each other and from other patches'."], "values": [{"quantity": "energy to take up the last ligand from its acid", "definition": "[the surface with 1 CH₃ on its Hf atom and 1 F fewer] + CH₄ → [the surface with 2 CH₃ on its Hf atom and 2 F fewer] + HF", "eV": {"r²SCAN+rVV10": 2.87, "HSE06-D3(BJ)": 2.7, "rev-vdW-DF2": 2.77, "RPBE": 2.92, "ωB97M-V": 2.81}, "agreement": "The 4 methods with dispersion agree on the sign, and span 0.17 eV, or 6% of r²SCAN+rVV10's value. RPBE, without dispersion, has the same sign as r²SCAN+rVV10."}, {"quantity": "energy for the atom to leave with its ligands", "definition": "[the surface with 2 CH₃ on its Hf atom and 2 F fewer] → [the surface without its Hf atom and 4 F] + HfF₂(CH₃)₂", "eV": {"r²SCAN+rVV10": 3.97, "HSE06-D3(BJ)": 3.77, "rev-vdW-DF2": 3.11, "RPBE": 1.24, "ωB97M-V": 4.12}, "agreement": "The 4 methods with dispersion agree on the sign, and span 1.01 eV, or 25% of r²SCAN+rVV10's value. RPBE, without dispersion, has the same sign as r²SCAN+rVV10."}, {"quantity": "energy for the atom to leave as its plain halide", "definition": "[the starting surface] → [the surface without its Hf atom and 4 F] + HfF₄", "eV": {"r²SCAN+rVV10": 4.53, "HSE06-D3(BJ)": 4.27, "rev-vdW-DF2": 3.63, "RPBE": 1.97, "ωB97M-V": 4.66}, "agreement": "The 4 methods with dispersion agree on the sign, and span 1.03 eV, or 23% of r²SCAN+rVV10's value. RPBE, without dispersion, has the same sign as r²SCAN+rVV10."}, {"quantity": "energy of the whole removal from this site", "definition": "[the starting surface] + 2 CH₄ → [the surface without its Hf atom and 4 F] + HfF₂(CH₃)₂ + 2 HF", "eV": {"r²SCAN+rVV10": 9.23, "HSE06-D3(BJ)": 8.71, "rev-vdW-DF2": 8.2, "RPBE": 6.52, "ωB97M-V": 9.22}, "agreement": "The 4 methods with dispersion agree on the sign, and span 1.03 eV, or 11% of r²SCAN+rVV10's value. RPBE, without dispersion, has the same sign as r²SCAN+rVV10."}, {"quantity": "energy to take up the last ligand from another reagent", "definition": "[the surface with 1 CH₃ on its Hf atom and 1 F fewer] + Al(CH₃)₃ → [the surface with 2 CH₃ on its Hf atom and 2 F fewer] + AlF(CH₃)₂", "eV": {"r²SCAN+rVV10": 0.7, "HSE06-D3(BJ)": 0.66, "rev-vdW-DF2": 0.67, "RPBE": 0.86, "ωB97M-V": 0.69}, "agreement": "The 4 methods with dispersion agree on the sign, and span 0.04 eV, or 6% of r²SCAN+rVV10's value. RPBE, without dispersion, has the same sign as r²SCAN+rVV10."}, {"quantity": "energy of the whole removal from this site by that reagent", "definition": "[the starting surface] + 2 Al(CH₃)₃ → [the surface without its Hf atom and 4 F] + HfF₂(CH₃)₂ + 2 AlF(CH₃)₂", "eV": {"r²SCAN+rVV10": 4.89, "HSE06-D3(BJ)": 4.64, "rev-vdW-DF2": 4.0, "RPBE": 2.4, "ωB97M-V": 4.99}, "agreement": "The 4 methods with dispersion agree on the sign, and span 0.99 eV, or 20% of r²SCAN+rVV10's value. RPBE, without dispersion, has the same sign as r²SCAN+rVV10."}], "notes": ["Around the vacancy, 1 of the surface's own O has changed site. That state's energy includes this, on which the methods can differ much."], "states": {"about": "All of these are r²SCAN+rVV10's, unless a key names another method. An atom's number is its place in the cell, and a bonded neighbour is any atom within about 1.3 times the sum of the covalent radii. A slab's gap and edges are those of the whole thin slab at its k-points, surface states and underside included, so they aren't the material's own. Where a molecule has no bound empty level, its LUMO is a state of its box. The dipole is the whole cell's, and is positive where its positive end is on top. Numbers differ from state to state. Positions are those of the reacting atom, its ligands and their bonded neighbours, or of the atoms around a vacancy, with the vacuum along +z.", "each": [{"state": "the starting surface", "formula": "Hf₂₈H₆O₅₅F₈", "other_starts_relaxed_by_dft_lie_higher_by_eV": [0.21], "bonded_neighbours_Å": {"Hf55": "F97 1.88, F72 2.07, F94 2.12, F96 2.16, F95 2.20, O81 1.94"}, "bonds_that_tie_it_to_the_surface_Å": {"Hf55": [1.94, 2.07, 2.12, 2.16, 2.2]}, "bader_charges_e": {"Hf55": 2.83}, "gap_eV": {"r²SCAN+rVV10": 4.42, "HSE06-D3(BJ)": 5.53}, "band_edges_from_the_vacuum_eV": {"r²SCAN+rVV10": {"highest_filled": -7.47, "lowest_empty": -3.05}, "HSE06-D3(BJ)": {"highest_filled": -8.19, "lowest_empty": -2.66}}, "dipole_e_Å": -0.63, "positions_Å": "Hf55 4.42 5.08 17.03; F72 5.22 3.18 17.17; O81 6.02 6.02 16.47; F94 3.00 6.65 17.15; F95 2.74 3.65 16.98; F96 3.51 5.46 15.11; F97 4.49 5.29 18.90"}, {"state": "the surface with 1 CH₃ on its Hf atom and 1 F fewer", "formula": "Hf₂₈CH₉O₅₅F₇", "other_starts_relaxed_by_dft_lie_higher_by_eV": [0.17, 0.39, 0.41, 0.44], "bonded_neighbours_Å": {"Hf55": "O81 1.93, F72 2.06, F94 2.15, F96 2.20, F95 2.20, C97 2.18"}, "bonds_that_tie_it_to_the_surface_Å": {"Hf55": [1.93, 2.06, 2.15, 2.2, 2.2]}, "ligands'_bonds_to_metal_atoms_Å": ["CH₃: C97–Hf55 2.18"], "rise_from_its_starting_place_Å": -0.02, "bader_charges_e": {"Hf55": 2.68, "C97": -0.51, "sum over the ligands": -0.5}, "gap_eV": {"r²SCAN+rVV10": 4.32, "HSE06-D3(BJ)": 5.34}, "dipole_e_Å": -0.4}, {"state": "the surface with 2 CH₃ on its Hf atom and 2 F fewer", "formula": "Hf₂₈C₂H₁₂O₅₅F₆", "other_starts_relaxed_by_dft_lie_higher_by_eV": [0.06, 0.26, 0.26, 0.26], "bonded_neighbours_Å": {"Hf55": "O80 1.94, F95 2.20, F94 2.20, F93 2.22, C96 2.20, C100 2.38"}, "bonds_that_tie_it_to_the_surface_Å": {"Hf55": [1.94, 2.2, 2.2, 2.22]}, "ligands'_bonds_to_metal_atoms_Å": ["CH₃: C96–Hf55 2.20", "CH₃: C100–Hf55 2.38, C100–Hf73 2.39"], "rise_from_its_starting_place_Å": -0.01, "bader_charges_e": {"Hf55": 2.6, "C96": -0.49, "C100": -0.71, "sum over the ligands": -1.1}, "gap_eV": {"r²SCAN+rVV10": 4.32, "HSE06-D3(BJ)": 5.33}, "band_edges_from_the_vacuum_eV": {"r²SCAN+rVV10": {"highest_filled": -6.85, "lowest_empty": -2.52}, "HSE06-D3(BJ)": {"highest_filled": -7.46, "lowest_empty": -2.13}}, "dipole_e_Å": -0.27, "positions_Å": "Hf55 4.45 4.99 17.02; Hf73 4.80 1.50 15.92; O80 6.05 5.92 16.47; F93 2.92 6.59 17.14; F94 2.72 3.63 17.00; F95 3.51 5.48 15.10; C96 4.46 5.64 19.13; H97 5.38 5.40 19.68; H98 4.32 6.72 19.19; H99 3.62 5.18 19.66; C100 5.38 2.92 17.75; H101 4.74 2.16 18.24; H102 5.62 3.54 18.62; H103 6.36 2.47 17.53"}, {"state": "CH₄", "formula": "CH₄", "bonded_neighbours_Å": {"H1": "C2 1.09"}, "bader_charges_e": {"H1": -0.01, "C2": 0.02}}, {"state": "HF", "formula": "HF", "bonded_neighbours_Å": {"H1": "F2 0.92"}, "bader_charges_e": {"H1": 0.72, "F2": -0.72}}, {"state": "the surface without its Hf atom and 4 F", "formula": "Hf₂₇H₆O₅₅F₄", "other_starts_relaxed_by_dft_lie_higher_by_eV": [0.21, 0.35, 0.42], "bonded_neighbours_Å": {"F92": "Hf82 1.91", "Hf82": "F92 1.91, O81 1.96, O67 1.99, O76 2.11, O54 2.18", "Hf77": "O23 2.00, O51 2.01, O73 2.07, O76 2.15, O53 2.24, O64 2.26", "Hf72": "O23 1.98, O57 1.99, O51 2.07, O65 2.08, F80 2.23, F75 2.34", "Hf70": "F69 1.89, O55 2.01, O78 2.05, O60 2.07, O66 2.11", "Hf24": "O44 2.00, O64 2.01, O25 2.02, O51 2.08, O10 2.11, O79 2.23", "O79": "Hf48 1.99, Hf38 2.20, Hf24 2.23", "Hf38": "O34 1.99, O29 2.05, O10 2.09, O55 2.13, O79 2.20, O83 2.29, O44 2.34"}, "gap_eV": {"r²SCAN+rVV10": 4.35, "HSE06-D3(BJ)": 5.45}, "dipole_e_Å": -0.44, "positions_Å": "Hf24 4.00 3.95 12.77; Hf38 6.21 5.76 11.69; Hf70 7.59 6.55 15.21; Hf72 4.60 1.57 15.97; Hf77 2.01 3.12 15.26; O79 4.14 6.14 12.36; Hf82 1.89 7.03 15.51; F92 3.17 6.84 16.91"}, {"state": "HfF₂(CH₃)₂", "formula": "HfC₂H₆F₂", "bonded_neighbours_Å": {"Hf1": "F2 1.89, F3 1.89, C4 2.18, C8 2.18"}, "bader_charges_e": {"Hf1": 2.5, "F2": -0.71, "F3": -0.71, "C4": -0.55, "C8": -0.55}, "homo_lumo_gap_eV": {"r²SCAN+rVV10": 5.44, "HSE06-D3(BJ)": 6.42}, "positions_Å": "Hf1 7.16 7.90 8.05; F2 6.12 6.64 7.11; F3 6.57 9.69 7.92; C4 7.23 7.33 10.16; H5 6.26 7.44 10.66; H6 7.54 6.29 10.28; H7 7.94 7.96 10.71; C8 9.23 7.78 7.36; H9 9.34 7.98 6.28; H10 9.87 8.50 7.88; H11 9.65 6.79 7.55"}, {"state": "HfF₄", "formula": "HfF₄", "bonded_neighbours_Å": {"Hf1": "F5 1.89, F2 1.89, F4 1.89, F3 1.89"}, "bader_charges_e": {"Hf1": 2.78, "F5": -0.69}}, {"state": "Al(CH₃)₃", "formula": "AlC₃H₉", "bonded_neighbours_Å": {"Al1": "C2 1.95, C10 1.95, C6 1.95"}, "bader_charges_e": {"Al1": 2.35, "C10": -0.75}}, {"state": "AlF(CH₃)₂", "formula": "AlC₂H₆F", "bonded_neighbours_Å": {"Al1": "F2 1.66, C3 1.94, C7 1.94"}, "bader_charges_e": {"Al1": 2.41, "F2": -0.89, "C7": -0.77}}]}, "run_times": ["r²SCAN+rVV10 relaxation in our DFT code, with the learned potential PET-MAD choosing the steps, 22 runs (92 to 103 atoms): 44 to 212 s each on 16 vCPUs (AMD EPYC, AMD EPYC 9755, Intel Xeon).", "r²SCAN+rVV10 single point in our DFT code, with a search for lower electronic states, 22 runs (92 to 103 atoms): 86 to 299 s each on 16 vCPUs (AMD EPYC, AMD EPYC 9755, Intel Xeon).", "search for low forms with the learned potential PET-MAD and D3(BJ), 6 runs (92 to 103 atoms): 970 to 3,118 s each on 16 vCPUs (AMD EPYC, Intel Xeon).", "search for low forms with the learned potential PET-MAD and D3(BJ), 2 runs (92 to 97 atoms): 1,340 to 1,864 s each on 32 vCPUs (AMD EPYC, Intel Xeon).", "rev-vdW-DF2 single point in our DFT code, with a search for lower electronic states, 5 runs (92 to 103 atoms): 72 to 178 s each on 16 vCPUs (AMD EPYC, AMD EPYC 9755, Intel Xeon 6975P-C).", "RPBE single point in our DFT code, with a search for lower electronic states, 5 runs (92 to 103 atoms): 41 to 106 s each on 16 vCPUs (AMD EPYC, AMD EPYC 9755, Intel Xeon 6975P-C).", "HSE06-D3(BJ) single point in our DFT code, with a search for lower electronic states, 3 runs (97 to 103 atoms): 20 to 22 s each on one H100.", "ωB97M-V single point in our DFT code, with a search for lower electronic states, 3 runs (97 to 103 atoms): 52 to 87 s each on one H100.", "search for a molecule's low forms with the learned potential OrbMol-v2, 6 runs (2 to 13 atoms): 12 to 18 s each on 8 vCPUs (AMD EPYC, Intel Xeon).", "r²SCAN+rVV10 relaxation of a molecule in our DFT code, with the learned potential OrbMol-v2 choosing the steps, 6 runs (2 to 13 atoms): 12 to 43 s each on 16 vCPUs (AMD EPYC).", "r²SCAN+rVV10 single point of a molecule in our DFT code, with a search for lower electronic states, 6 runs (2 to 13 atoms): 32 to 62 s each on 8 vCPUs (AMD EPYC).", "rev-vdW-DF2 single point of a molecule in our DFT code, with a search for lower electronic states, 6 runs (2 to 13 atoms): 18 to 36 s each on 8 vCPUs (AMD EPYC).", "RPBE single point of a molecule in our DFT code, with a search for lower electronic states, 6 runs (2 to 13 atoms): 9 to 50 s each on 8 vCPUs (AMD EPYC).", "HSE06-D3(BJ) single point of a molecule in our DFT code, with a search for lower electronic states, 4 runs (2 to 13 atoms): 19 to 41 s each on 8 vCPUs (AMD EPYC).", "ωB97M-V single point of a molecule in our DFT code, with a search for lower electronic states, 2 runs (2 to 5 atoms): 66 to 72 s each on 8 vCPUs (AMD EPYC).", "HSE06-D3(BJ) single point in our DFT code, with a search for lower electronic states (92 atoms): 20 s on one H200.", "ωB97M-V single point in our DFT code, with a search for lower electronic states (92 atoms): 46 s on one H200.", "HSE06-D3(BJ) single point of a molecule in our DFT code, with a search for lower electronic states, 2 runs (5 to 11 atoms): 11 to 14 s each on one H200.", "ωB97M-V single point of a molecule in our DFT code, with a search for lower electronic states, 3 runs (10 to 13 atoms): 19 to 22 s each on one H200.", "ωB97M-V single point of a molecule in our DFT code, with a search for lower electronic states (5 atoms): 17 s on one H100.", "HSE06-D3(BJ) single point in our DFT code, with a search for lower electronic states (92 atoms): 822 s on 16 vCPUs (AMD EPYC 9755).", "ωB97M-V single point in our DFT code, with a search for lower electronic states (92 atoms): 2,588 s on 16 vCPUs (AMD EPYC).", "a run of our DFT code that needed more memory, 2 runs (10 to 13 atoms): 31 to 49 s each on 8 vCPUs (AMD EPYC)."]}